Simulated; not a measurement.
{"property": "core-level binding energies and their shifts (XPS)", "molecule": "SiMe3(NMe2)", "molecule_name": "(dimethylamino)trimethylsilane", "structure_from": "One conformer of a single free molecule, which r²SCAN+rVV10 in our DFT code relaxed from the learned potential OrbMol's. Some such vapours are largely dimers, and some of these compounds may never have been made.", "series": ["Core levels of trimethylsilyl compounds, Me3SiX, as free molecules, changing the group X"], "definition": "A binding energy is the energy that takes one electron out of that atom's core shell, with the other electrons relaxed and the nuclei held, as in the main line of an X-ray photoelectron spectrum (XPS). It counts from the vacuum level. A shift is this line less the other, so that a positive one is a higher binding energy. Its initial-state part is the change in the depth of the shell's Kohn–Sham level without a hole, and its final-state part is the rest, which is negative where the hole is better screened. Satellites, multiplets and vibrations are left out.", "method": "Plane-wave PAW DFT in VASP 6.6.1, in r²SCAN, HSE06, RPBE and PBEsol, all on that one structure, with a cutoff of 450 eV, real-space projectors, Gaussian smearing of 0.05 eV and a cube 16 Å wide, with the Coulomb kernel cut off. The PAW files are Si_GW, C, H and N_GW. Each energy is the difference of two self-consistent total energies, with and without the hole (ΔSCF). The hole is spherical and has no spin, and the rest of the core is frozen. The runs have no spin. The electron leaves the molecule. With a hole the bands' fillings are held, with few or no empty bands, so VASP's warnings of too few bands and of their order are expected. The energy is minimised until a step gains under 3 meV, or for at most 40 steps (twice, if those still gain over 30), in PBEsol from the ground state's orbitals, and then in each other functional from the last one's. That aims at the state which grows out of the ground state, though where the hole pulls an empty level down, electrons can drift into it. Charges are Bader's, from critic2, and count the hole's own. They're only a rough guide to a shift, since a hole makes its atom's basin swell, and the border between two atoms of one element moves easily.", "scale": "The calculation gives only differences, so each functional is made to match one measured line of each element, which no shift depends on: Si 2p3/2 at 107.1 eV in SiH4 gas (our estimate from the 107.3 eV that Ozaki et al., 2016 give for Si 2p, which we take for the doublet's centre); C 1s at 290.84 eV in CH4 gas (as given by Wang and Chong, 2025); N 1s at 405.52 eV in NH3 gas (as given by Jana and Herbert, 2023).", "known_errors": "Our lab check was on free molecules. r²SCAN missed 90 measured shifts between two gases or two atoms of one by 0.14 eV on average, or 7% of their mean size (HSE06 by 0.16 eV, RPBE by 0.21 eV and PBEsol by 0.17 eV), and by 0.8 at most, and had the right sign in 86 of the 86 of 0.2 eV or more. That met our own marks. On the molecules by which we chose the PAW files, r²SCAN's shifts differed on average from those of all-electron PySCF, whose whole core relaxes, by 0.18 eV for Si (7%; 6 molecules; 0.11 eV in the final-state part alone), 0.05 eV for C (1%; 10 molecules; 0.03 eV in the final-state part alone) and 0.04 eV for N (1%; 8 molecules; 0.02 eV in the final-state part alone). A line also depends on its structure: bonds 0.02 Å shorter moved one molecule's Hf 4f by 0.22 eV.", "lines": [{"line": "Si 2p3/2", "atom": "Si1", "which_is": "Si bonded to N and 3 C", "atoms_like_it_with_itself": 1, "bond_lengths_ang": {"N": [1.73], "C": [1.87, 1.87, 1.88]}, "binding_energy_eV": {"r²SCAN": 105.85, "HSE06": 105.88, "RPBE": 105.79, "PBEsol": 105.86}, "shifts": [{"from": "free SiH4's Si bonded to 4 H", "eV": {"r²SCAN": -1.25, "HSE06": -1.22, "RPBE": -1.31, "PBEsol": -1.24}, "initial-state_part_in_r²SCAN_eV": -0.62, "final-state_part_in_r²SCAN_eV": -0.63}], "in_r²SCAN": {"bader_charge_without_and_with_the_hole_e": [2.87, 2.15]}}, {"line": "C 1s", "atom": "C2", "which_is": "C bonded to 3 H and Si", "atoms_like_it_with_itself": 3, "bond_lengths_ang": {"H": [1.09, 1.09, 1.09], "Si": [1.87]}, "binding_energy_eV": {"r²SCAN": 289.7, "HSE06": 289.72, "RPBE": 289.68, "PBEsol": 289.76}, "shifts": [{"from": "free CH4's C bonded to 4 H", "eV": {"r²SCAN": -1.14, "HSE06": -1.12, "RPBE": -1.16, "PBEsol": -1.08}, "initial-state_part_in_r²SCAN_eV": -0.24, "final-state_part_in_r²SCAN_eV": -0.9}], "in_r²SCAN": {"bader_charge_without_and_with_the_hole_e": [-0.65, -1.35], "range_of_the_like_atoms'_initial-state_shifts_from_this_one_eV": [-0.08, 0.0]}}, {"line": "C 1s", "atom": "C3", "which_is": "C bonded to 3 H and N", "atoms_like_it_with_itself": 2, "bond_lengths_ang": {"H": [1.09, 1.1, 1.1], "N": [1.45]}, "binding_energy_eV": {"r²SCAN": 291.16, "HSE06": 291.17, "RPBE": 291.08, "PBEsol": 291.14}, "shifts": [{"from": "free CH4's C bonded to 4 H", "eV": {"r²SCAN": 0.32, "HSE06": 0.33, "RPBE": 0.24, "PBEsol": 0.3}, "initial-state_part_in_r²SCAN_eV": 1.0, "final-state_part_in_r²SCAN_eV": -0.68}], "in_r²SCAN": {"bader_charge_without_and_with_the_hole_e": [0.34, -0.76]}}, {"line": "N 1s", "atom": "N4", "which_is": "N bonded to 2 C and Si", "atoms_like_it_with_itself": 1, "bond_lengths_ang": {"C": [1.45, 1.45], "Si": [1.73]}, "binding_energy_eV": {"r²SCAN": 403.73, "HSE06": 403.76, "RPBE": 403.69, "PBEsol": 403.89}, "shifts": [{"from": "free NH3's N bonded to 3 H", "eV": {"r²SCAN": -1.79, "HSE06": -1.75, "RPBE": -1.83, "PBEsol": -1.63}, "initial-state_part_in_r²SCAN_eV": -0.16, "final-state_part_in_r²SCAN_eV": -1.63}], "in_r²SCAN": {"bader_charge_without_and_with_the_hole_e": [-1.53, -1.32]}}], "agreement_of_the_functionals": {"shifts_whose_sign_they_agree_on": 4, "shifts_whose_sign_they_disagree_on": 0, "their_mean_span": "0.12 eV, or 10% of the shifts' mean size"}, "structure": {"about": "In Å. The atoms with lines are numbered.", "atoms": ["Si1 0.00 0.00 0.00", "C2 -0.42 1.72 -0.61", "C3 -2.19 0.08 1.69", "N4 -1.41 -0.69 0.73", "C 0.51 -1.08 -1.44", "H -0.32 -1.26 -2.12", "H 1.30 -0.58 -2.01", "H 0.90 -2.05 -1.12", "H 0.40 2.11 -1.20", "H -0.59 2.42 0.21", "H -1.32 1.71 -1.24", "C 1.44 0.13 1.20", "H 1.18 0.75 2.06", "H 2.32 0.56 0.72", "H 1.72 -0.86 1.58", "C -1.46 -2.11 1.02", "H -0.91 -2.68 0.27", "H -2.50 -2.46 1.01", "H -1.04 -2.36 2.01", "H -2.18 1.14 1.43", "H -1.81 -0.03 2.72", "H -3.23 -0.25 1.68"]}, "run_times": ["the ground state of a molecule in VASP, in PBEsol and then RPBE and then r²SCAN and then HSE06 (22 atoms): 224 s on 16 vCPUs (AMD EPYC).", "a core hole of a molecule in VASP, in PBEsol and then RPBE and then r²SCAN and then HSE06, 4 runs (22 atoms): 159 to 184 s each on 16 vCPUs (AMD EPYC)."]}